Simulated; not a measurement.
{"formula": "GdFe4Al8", "space_group": "I4/mmm", "property": "plasma frequency and Fermi velocity", "method": {"name": "r²SCAN", "program": "The DFT code and BoltzTraP2 26.3.1", "known_error": "In our tests on 28 metals, its plasma frequencies missed the measured ones by 13% in the median and were mostly too high, most of all in the magnets Fe and FeSn, at 1.7 and 2.6 times the measured."}, "notes": ["BoltzTraP2 interpolated the bands from 265 irreducible k-points. The sums over the Fermi surface are at 300 K, without spin–orbit coupling. The plasma frequency is Drude's, unscreened. All electrons are taken to have one mean free path λ, which isn't calculated. Correlations that make electrons heavier are left out.", "These are the figures of the magnetic order that is given, and can change much with that order.", "The remaining notes are on the crystal's structure and ground state.", "r²SCAN can give a metal moments that are too large, or that the real one lacks, and can choose the wrong order."], "structure": {"cell": {"a": 8.738, "c": 5.001}, "sites": [["Gd", "2a", 0, 0, 0], ["Fe", "8f", 0.25, 0.25, 0.25], ["Al", "8i", 0.3419, 0, 0], ["Al", "8j", 0.2779, 0.5, 0]], "relaxed_in": "r²SCAN", "starting_structure": "a calculated one from the Materials Project"}, "values": {"plasma_frequency_eV": 3.91, "rms_fermi_velocity_1e5_m_per_s": 4.4, "resistivity_times_mean_free_path_1e-16_ohm_m2": 16.1, "lowest_plasma_frequency_eV": 3.03, "highest_plasma_frequency_eV": 4.29, "resistivity_times_mean_free_path_along_best_axis_1e-16_ohm_m2": 13.4, "resistivity_times_mean_free_path_along_worst_axis_1e-16_ohm_m2": 27.0, "spin_polarisation_of_current_percent": 23}, "ground_state": {"method": "r²SCAN", "program": "dft", "energy_above_hull_meV_per_atom": 0, "magnetic_order": "ferrimagnetic"}, "notes_on_the_results": {"notes": ["The plasma frequency is 4.29 eV in the ab plane and 3.03 along c, with a root mean square of 3.91.", "The resistivity times λ is 13.4 × 10⁻¹⁶ Ω m² in the ab plane and 27.0 along c, with a harmonic mean of 16.1.", "The mean plasma frequency is 2.44 eV for the spin of the positive moments and 3.06 eV for the spin of the negative moments, which add in squares. In these sums the two spins have 0.31 and 0.13 states per eV and atom, with root-mean-square velocities of 3.27 and 6.27 × 10⁵ m/s. With one relaxation time, the current's spin polarisation is 23%, in favour of the spin of the negative moments."]}, "run_times": {"this_property": ["r²SCAN single point with band energies, 5 runs (13 atoms, 500 k-points, spin-polarised): from 13 s (bands at 51 k-points) to 28 s (bands at 320 k-points) on 16 vCPUs (AMD EPYC), summing to 1.8 min.", "BoltzTraP2, band interpolation and Boltzmann transport, 3 runs (13 atoms): from 7 s (12 bands, 51 irreducible k-points) to 9 s (13 bands, 120 irreducible k-points) on 4 vCPUs (Intel Xeon), summing to 24 s.", "Together these used 30 vCPU-minutes."]}}